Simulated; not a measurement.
{"formula": "Sr2Rh4CuSn3", "space_group": "P-4m2", "property": "relaxed structure and formation energy", "method": {"name": "r²SCAN", "program": "dft", "known_error": "On alloys and other crystals with few anions or none in our tests, it missed measured formation enthalpies by 0.05 eV per atom and volumes by 1.5% on average. Its competing phases and elements may have used any of our builds. Put on one zero, their energies agreed within 0.13 meV per atom in nine of ten, but about one magnetic run in fifty ended in another state."}, "notes": ["A learned potential took the relaxation's first steps, and DFT finished it. No distortion of lower symmetry was looked for, except any that an order of spins or orbitals brings, so the crystal may be unstable against one.", "The values with spin–orbit coupling rest on a further run, with no atom moved. All the others leave it out.", "The hull is built from a list of measured and predicted phases of these elements, in the same method. Most of those were relaxed by a learned potential and then loosely by DFT, which in a few left the potential's cell as it was.", "In our tests the cohesive energies of 22 transition metals missed by 0.4 eV per atom on average, and a compound carries its elements' errors in proportion.", "The states at the Fermi level are averaged over about 0.1 eV.", "A label such as Rh1 counts that element's sites, in the structure's order.", "The formation energy is relative to fcc Sr (ferromagnetic in r²SCAN, unlike the real metal; the moments lower that metal by about 8 meV per Sr atom), fcc Rh, fcc Cu and grey Sn.", "Our list of phases has no other structure of this formula, so none was compared.", "r²SCAN puts grey tin, the reference for Sn, about 0.1 eV per atom too far below white tin, the metal (against the real difference in Mehl et al., arXiv:2010.07168). So a metal's formation energy can be about 0.1 eV too high for each Sn atom, as our fit to measured intermetallics also finds, with a wide scatter. That changes its energy above the hull only where elemental Sn is a competing phase."], "values": {"formation_energy_eV_per_atom": -0.552, "energy_above_hull_meV_per_atom": 23, "cohesive_energy_eV_per_atom": 4.45, "band_gap_eV": 0.0, "states_at_fermi_level_per_eV_per_atom": 0.42, "unenhanced_sommerfeld_coefficient_mJ_per_K2_per_mol_of_atoms": 0.98, "density_g_per_cm3": 7.9, "volume_Å3_per_atom": 21.15, "magnetic_order": "none", "formation_energy_with_spin_orbit_eV_per_atom": -0.55, "band_gap_with_spin_orbit_eV": 0.0, "states_at_fermi_level_with_spin_orbit_per_eV_per_atom": 0.42, "dimensions_of_bonding": 3, "is_polar": false, "nearest_neighbours_Å": {"Rh–Cu": 2.6, "Rh–Sn": 2.6, "Sr–Rh": 3.38}, "neighbours": {"Sr": "8 Rh (4 at 3.38 and 4 at 3.53 Å), 6 Sn (4 at 3.42 and 2 at 3.44 Å) and 2 Cu at 3.44 Å", "Rh1 and Rh2": "4 Sn at 2.62 Å, 4 Rh at 3.14 Å and 4 Sr at 3.53 Å", "Rh3": "2 Cu at 2.60 Å, 3 Sn (2 at 2.60 and 1 at 2.63 Å) and 4 Sr at 3.38 Å", "Cu": "4 Rh at 2.60 Å, 4 Sn at 3.14 Å and 4 Sr at 3.44 Å [distorted cuboctahedron]", "Sn1": "4 Rh at 2.60 Å, 4 Cu at 3.14 Å and 4 Sr at 3.44 Å [distorted cuboctahedron]", "Sn2": "5 Rh (4 at 2.62 and 1 at 2.63 Å) and 4 Sr at 3.42 Å"}, "lowest_mixture_of_other_formulas": [{"formula": "Sr3Rh4Sn4", "space_group": "I-43m", "share_of_atoms": 0.508, "formation_energy_eV_per_atom": -0.705, "structure_is_by_analogy": true}, {"formula": "Sr4Rh9Sn5", "space_group": "R-3m", "share_of_atoms": 0.277, "formation_energy_eV_per_atom": -0.581, "structure_is_from": "our own calculations"}, {"formula": "Rh2CuSn", "space_group": "Fm-3m", "share_of_atoms": 0.154, "formation_energy_eV_per_atom": -0.368, "structure_is_from": "the Materials Project"}, {"formula": "Cu", "share_of_atoms": 0.061}], "energy_above_that_mixture_meV_per_atom": 23}, "structure": {"cell": {"a": 4.437, "c": 10.742}, "sites": [["Sr", "2g", 0, 0.5, 0.2556], ["Rh", "1a", 0, 0, 0], ["Rh", "1b", 0.5, 0.5, 0], ["Rh", "2g", 0, 0.5, 0.6263], ["Cu", "1c", 0.5, 0.5, 0.5], ["Sn", "1d", 0, 0, 0.5], ["Sn", "2g", 0, 0.5, 0.8709]], "relaxed_in": "r²SCAN", "before_relaxation": {"source": "a calculated one from the Alexandria database", "space_group": "P-4m2", "cell": {"a": 4.446, "c": 10.994}, "sites": [["Sr", "2g", 0, 0.5, 0.2574], ["Rh", "1a", 0, 0, 0], ["Rh", "1b", 0.5, 0.5, 0], ["Rh", "2g", 0, 0.5, 0.629], ["Cu", "1c", 0.5, 0.5, 0.5], ["Sn", "1d", 0, 0, 0.5], ["Sn", "2g", 0, 0.5, 0.8705]]}}, "notes_on_the_results": {"notes": ["No lower state came from starting with parallel or opposed spins."]}, "run_times": {"relaxation_and_ground_state": ["The learned potential PET-MAD, first guess at the structure, which DFT may not use (10 atoms): 10 s on 4 vCPUs (AMD EPYC).", "r²SCAN single point, 9 runs: from 14 s (10 atoms, 144 k-points, light settings) to 63 s (20 atoms, 72 k-points, spin-polarised, light settings) on 4 vCPUs (AMD EPYC), summing to 4.8 min.", "r²SCAN single point, 2 runs (20 atoms, 72 k-points, spin-polarised, light settings): 23 s each on 16 vCPUs (AMD EPYC).", "r²SCAN relaxation (10 atoms, 196 k-points, 5 steps): 12 s on 16 vCPUs (AMD EPYC).", "r²SCAN single point with band energies (10 atoms, 200 k-points, bands at 121 k-points): 17 s on 16 vCPUs (AMD EPYC).", "r²SCAN single point with density of states (10 atoms, 147 k-points, 1,176-point k-mesh for the density of states): 13 s on 16 vCPUs (AMD EPYC).", "r²SCAN+SOC single point with density of states (10 atoms, 147 k-points, 1,176-point k-mesh for the density of states): 51 s on 16 vCPUs (AMD EPYC).", "Together these used 57 vCPU-minutes."]}}